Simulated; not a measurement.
{"formula": "CaMoO4", "space_group": "I4_1/amd", "property": "orbital make-up of the electronic states", "method": {"name": "r²SCAN, with Löwdin's projections of the states", "program": "our DFT code", "known_error": "In our tests on 61 crystals, our DFT code and VASP agreed within 0.05 eV on a centre and 1 point on a share nine times in ten, but another choice of orbitals often changes a share by 10 to 60% of itself, and typically moves a centre by 0.1 eV, or by 0.3 for an early metal's d and 0.7 for a metal's p."}, "notes": ["Our DFT code projects the states on free atoms' orbitals, made orthogonal by Löwdin's method, and our own script averages over energy, so counts and shares are approximate.", "A shell's centre is the mean energy of the middle 80% of its filled states, over all its element's atoms, and its marks are the means around their 10% and 90% points. Its count includes its share of the bonds, so a formally empty shell has one too.", "What a shell has below the lowest energy that is counted, as in the 2s bands of N, O and F, is left out, so its count can be short.", "Energies are from the valence-band top, and states are counted down to −12 eV. A shell may have gaps between its marks, so its centre is a mean and needn't be a level. Weight in a distant band can pull a mark far out, and the centre too.", "The shares of the highest filled and the lowest empty state are means over any states that are degenerate with them. Those within 0.3 eV can differ, since a flatter band nearby can outweigh that state.", "The rest of the states lies in shells that aren't named, such as most elements' outer s, or in no orbital, as between the atoms. Most metals' empty p shells aren't projected on, so their neighbours' counts and shares take in part of that weight.", "The empty d shell of Ca is projected on for the shares, and not for the counts.", "The d shell of Ca is wide enough to take in part of the neighbours' states, so its weight in the filled states can be too high.", "The remaining notes are on the crystal's structure and ground state.", "In a wide-gap oxide of Ti, V, Nb, Ta, Mo or W, the gap in r²SCAN is typically 0 to 15% below the measured edge of absorption, by our tests."], "caution": "The crystal's structure or ground state is in some doubt; see the notes after the results.", "structure": {"origin_choice": 2, "cell": {"a": 7.358, "c": 6.599}, "sites": [["Ca", "4a", 0, 0.75, 0.125], ["Mo", "4b", 0, 0.25, 0.375], ["O", "16h", 0, 0.0615, 0.2095]], "relaxed_in": "r²SCAN", "starting_structure": "a guess, made by putting other elements into another crystal's structure, and relaxing or resizing it with learned potentials"}, "values": {"filled_shells": {"Mo 4d": {"electrons_per_atom": 3.4, "centre_eV": -3.38, "lower_mark_eV": -3.9, "upper_mark_eV": -2.6}, "O 2p": {"electrons_per_atom": 4.9, "centre_eV": -1.62, "lower_mark_eV": -3.7, "upper_mark_eV": -0.3}}, "shares_within_0.3_eV_of_the_valence_band_top_percent": {"O 2p": 98, "Ca 3d": 1, "the rest": 1}, "shares_within_0.3_eV_of_the_conduction_band_bottom_percent": {"Mo 4d": 53, "O 2p": 27, "Ca 3d": 16, "the rest": 5}, "shares_of_the_highest_filled_state_percent": {"O 2p": 99, "the rest": 1}, "shares_of_the_lowest_empty_state_percent": {"Mo 4d": 53, "O 2p": 22, "Ca 3d": 20, "the rest": 4}}, "ground_state": {"method": "r²SCAN", "program": "our DFT code", "energy_above_hull_meV_per_atom": 43, "magnetic_order": "none"}, "notes_on_the_results": {"notes": ["The remaining notes are on the crystal's structure and ground state.", "The crystal lies 43 meV per atom above another structure of this formula, a measured one (COD 1570754) in space group I4_1/a."]}, "run_times": {"this_property": ["Our DFT code, r²SCAN single point with density of states, 2 runs (12 atoms, 5×5×5 k-mesh, 11×11×11 k-mesh for the density of states): 8 to 9 s each on 16 vCPUs (AMD EPYC).", "Of these, the runs added for the analysis of the shells (methods run: r²SCAN) used 2.4 vCPU-minutes.", "Of these, the runs added for the analysis of the band edges (methods run: r²SCAN) used 2.1 vCPU-minutes.", "A calculation may also rest on runs that weren't added for it."]}}